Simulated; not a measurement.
{"formula": "Cs2CeBr4Cl2", "space_group": "C2/m", "property": "effective masses", "method": {"name": "r²SCAN+rVV10 without spin–orbit coupling or phonons, as the bare bands' conductivity masses, averaged over each edge's carriers at 300 K", "program": "The DFT code and BoltzTraP2 26.3.1"}, "notes": ["A carrier's mass is the harmonic mean over directions.", "The distance to the next band is the least at one k-point, among the states within 0.1 eV of the edge.", "A density-of-states mass gives the effective density of states at 300 K, and can lie under the conductivity mass where a band isn't parabolic.", "Values are capped at 50 mₑ. A heavier mass is only rough, and the interpolation's noise can make it far too light.", "Coordinates of k are in the reciprocal axes of the conventional cell.", "The remaining notes are on the crystal's structure and ground state.", "The gap of a halide in r²SCAN+rVV10 is typically 25 to 35% too narrow, by our tests."], "caution": "Some of these results are doubtful; see the notes after them.", "structure": {"cell": {"a": 13.144, "b": 7.739, "c": 6.198, "beta": 91.71}, "sites": [["Cs", "4i", 0.3305, 0, 0.7395], ["Ce", "2a", 0, 0, 0], ["Br", "8j", 0.0882, 0.2574, 0.755], ["Cl", "4i", 0.1655, 0, 0.2447]], "relaxed_in": "r²SCAN+rVV10", "starting_structure": "a calculated one from the Alexandria database"}, "values": {"electron_mass_mₑ": "over 50", "electron_masses_by_direction_mₑ": {"along c": "over 50", "along b": "over 50", "normal to the bc plane": "over 50"}, "electron_density_of_states_mass_mₑ": 37, "effective_density_of_conduction_states_at_300_K_per_cm3": 5.6e+21, "conduction_bottom_at": "zone-boundary point k = (0, 0, 0.5)", "distance_to_the_next_conduction_band_eV": 0.16, "hole_mass_mₑ": 2.9, "hole_masses_by_direction_mₑ": {"along b": 1.3, "at 5° from c": 4.7, "at 5° from the normal to the bc plane": 24}, "hole_density_of_states_mass_mₑ": 5.4, "effective_density_of_valence_states_at_300_K_per_cm3": 3.2e+20, "valence_top_at": "near k = (0.83, 0, −0.3)", "distance_to_the_next_valence_band_eV": 0.09}, "ground_state": {"method": "r²SCAN+rVV10", "program": "dft", "energy_above_hull_meV_per_atom": 5, "magnetic_order": "none"}, "notes_on_the_results": {"notes": ["The conduction band comes within 0.02 eV of its bottom at a point near k = (0.83, 0, −0.3) too.", "Electrons, whose edge lies at the zone-boundary point k = (0, 0, 0.5): 1500 mₑ along c, 23000 along b and 41000 normal to the bc plane, with a harmonic mean of 4100. Their band comes within 0.02 eV of that edge at a point near k = (0.83, 0, −0.3), where the gap counts as direct. Their density-of-states mass, with all bands and valleys, is 37.0 mₑ. At the edge's own wavevector, the next band lies 0.20 eV higher. Among the states within 0.1 eV of the edge, that vertical distance falls to about 0.16 eV.", "HSE06 puts the conduction bottom at zone-boundary point k = (0.5, 0.5, 0), so the electrons' masses may differ from these.", "The gap of these bands, 1.44 eV, is well under HSE06's with spin–orbit coupling, 2.51, so their edges may be other states than the real ones, or have other shapes.", "The conduction band may be cerium's 4f, which r²SCAN misplaces."], "on_the_method": {"known_error": "We have no test on bands as narrow as its electrons', whose masses depend strongly on the functional, and whose real carriers often hop as small polarons."}}, "run_times": {"this_property": ["r²SCAN+rVV10 single point with band energies, 5 runs (9 atoms, 30 k-points): from 6 s (bands at 48 k-points) to 20 s (bands at 290 k-points) on 16 vCPUs, summing to 72 s.", "r²SCAN+rVV10 single point with band energies (9 atoms, 30 k-points, bands at 1 k-point): 10 s on 4 vCPUs (Intel Xeon).", "BoltzTraP2, band interpolation and Boltzmann transport (9 atoms, 12 bands, 558 irreducible k-points): 7 s on 4 vCPUs (AMD EPYC).", "Together these used 20 vCPU-minutes."]}}